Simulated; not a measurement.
{"step": "MoOI3* → MoOI2* + I*", "covered_by": "Si*, 16 in the cell, or 14.3 a nm²", "face": "Mo(110)", "about": "Part of a network of reactions for the thermal atomic layer deposition of Mo on itself. The slab was cut from the crystal at rev-vdW-DF2's lattice (a = 3.149 Å), and is 6.7 Å thick, with its lowest 50% of atoms held. In rev-vdW-DF2's tests of this slab with Cl, CO and an adatom, a finer k-mesh than the energies' moved an energy of adsorption by up to 0.03 eV (1.5%), a wider cell (where the site was the same) by 0.02 eV (0.8%), and more held layers by 0.02 eV (0.9%), where the percentages are of those energies' mean size. ", "method": "Plane-wave PAW DFT in our DFT code. rev-vdW-DF2 made the structures and vibrations, from starts that learned potentials proposed, and r²SCAN+rVV10, optB88-vdW and RPBE are single points on those structures. optB88-vdW is close kin to rev-vdW-DF2, so their agreement shows little. RPBE has no dispersion, so it binds large fragments too weakly, to the slab and to each other. A star marks what is adsorbed. Energies are electronic, with no zero-point energy unless they say so. PET-MAD ran with D3 dispersion. The slab is Mo64, with its lowest 32 atoms held, in a cell of 1.12 nm² by 25 Å, with a dipole correction. Its k-mesh is 2×2 shifted for structures and 3×3 for energies, which are extrapolated from a Gaussian smearing of 0.2 eV. Each energy had a search for lower electronic states. rev-vdW-DF2's also tested for a magnet, and the other methods have spin only where it found one. In a bond or a structure the slab's atoms are marked (s) and the layer's (l), and z is from the slab's highest atom under the layer alone. Atoms count as bonded within 1.22 times the sum of their covalent radii plus 0.1 Å, and hollows of different stacking aren't told apart. Wavenumbers are with the slab held still, so by the reduced mass the stretch of a bond to one of its atoms is too low, by up to about half where that atom is much the lighter. The layer is held still too, so the stretch of a heavy atom's bond to one of its light atoms can be several times too low. The layer serves as the surface. Its atoms stay near their places in the lowest arrangement found in which all touch the slab, and none of the slab's moves by over about 1.8 Å. Each energy is taken against that layer alone. Whatever the equation names is added to the whole layer. Whether such a layer would form, or last at a process's temperature, isn't tested here. Each reactant and product is at its lowest found, in a cell of its own with the whole layer.", "the_layer_alone_in_rev-vdW-DF2": {"copies_by_their_bonds": {"Si to 3 Mo": 9, "Si to 4 Mo": 5, "Si to 2 Mo": 2}, "contacts_of_bonding_length_between_copies": {"Si–Si": 26}}, "search": "The learned potential PET-MAD began 18 scans and 40 guesses with the bonds half made, and refined the lowest. DFT tried 2 of its lowest paths, and a lower one may exist. Moves between sites are taken to be faster than the step.", "known_errors": ["Against 15 barriers of small molecules on Ru, Rh, Ir and NiAl, derived from measurements (three are those of functionals that match molecular beams, one of them RPBE), the mean absolute error was 0.41 eV (46% of the mean size) in rev-vdW-DF2, 0.50 (55%) in r²SCAN+rVV10, 0.35 (39%) in optB88-vdW and 0.16 (18%) in RPBE. On average rev-vdW-DF2 put the 7 from the gas 0.56 eV (77%) too low, the 5 splittings on the surface 0.29 eV (31%) too low and the 3 recombinations 0.28 eV (22%) too high. In rev-vdW-DF2, 29 differences between them of over 0.2 eV (0.87 on average) were 58% off, and 86% had the right sign. So rev-vdW-DF2 missed our pass mark (0.2 eV and 25%, with differences under 50% off and 85% right in sign). RPBE met it. Trends between faces are barely tested. No measured case had a halogen, a precursor or a large ligand, or was on Mo or a silicide.", "In all 26 whole reactions that were checked against tabulated enthalpies (of metal halides, carbonyls and RuO₄), all four methods put the way from the gaseous precursor to the film too far uphill, by a mean 1.6 to 1.9 eV a molecule (47% to 57% of the mean size). Their spread doesn't show this error, and how it's shared among the steps is unknown.", "That check is of clean faces. Among spectators only two values were checked, water's binding among O on Ru and CO's barrier to burning among O on Rh (with 0.44 of a layer, against the measured 0.5), and the mean absolute error was 0.18 eV (20% of the mean size) in rev-vdW-DF2, 0.33 (37%) in r²SCAN+rVV10, 0.18 (21%) in optB88-vdW and 0.27 (30%) in RPBE. These are too few for a pass.", "A lower arrangement may exist. A fragment that is no step's reactant has seldom had such a start.", "Of 161 random states and tops on covered faces, a search twice as long from another seed found one lower by over 0.1 eV for 29 (18%), by 1.12 eV at most, and only a higher one for 25. It found one for 1 of the 2 that had none.", "In 14 random cases with no spin in the narrower cells, VASP's r²SCAN+rVV10 gave the saddles' heights over their two ends within 0.008 eV of this program's on average (1.0% of their mean size), and 0.04 eV at worst."], "outcome": "The top is a saddle that was converged on DFT's forces, with a negative curvature along its mode. DFT relaxations from its two sides gave the structures before and after it. Those could stop at 0.05 eV/Å, so either may be a shelf and no true minimum.", "top_above_the_reactants_eV": {"covered": {"rev-vdW-DF2": 0.43, "r²SCAN+rVV10": 0.51, "optB88-vdW": 0.48, "RPBE": 0.41, "range": "0.10 eV, 22% of their mean size (0.08 eV without RPBE)"}, "clean": {"rev-vdW-DF2": 0.21, "r²SCAN+rVV10": 0.27, "optB88-vdW": 0.19, "RPBE": 0.15}}, "top_above_the_products_eV": {"covered": {"rev-vdW-DF2": 0.54, "r²SCAN+rVV10": 0.61, "optB88-vdW": 0.35, "RPBE": 0.17, "range": "0.44 eV, 105% of their mean size (0.26 eV without RPBE)"}, "clean": {"rev-vdW-DF2": 0.45, "r²SCAN+rVV10": 0.51, "optB88-vdW": 0.44, "RPBE": 0.48}}, "reaction_energy_eV": {"covered": {"rev-vdW-DF2": -0.11, "r²SCAN+rVV10": -0.1, "optB88-vdW": 0.13, "RPBE": 0.24, "range": "0.35 eV, 241% of their mean size (0.24 eV without RPBE)", "signs": "differ"}, "clean": {"rev-vdW-DF2": -0.24, "r²SCAN+rVV10": -0.24, "optB88-vdW": -0.25, "RPBE": -0.32}}, "rise_of_the_top_from_the_clean_face_eV": {"rev-vdW-DF2": 4.03, "r²SCAN+rVV10": 4.26, "optB88-vdW": 3.99, "RPBE": 3.52, "range": "0.74 eV, 19% of their mean size (0.27 eV without RPBE)", "signs": "agree"}, "rates": {"about": "By transition-state theory, at kT/h over the highest in free energy of the top and the two sides, with no tunnelling, diffusion or count of equivalent paths. Where two fragments meet, a constant is per site, and is to be multiplied by both coverages. The adsorbate's atoms vibrate harmonically on a rigid slab, with imaginary modes and those under 50 cm⁻¹ raised to that, which understates the entropy of what is loosely bound. They leave out the layer's own vibrations and the entropy of its arrangements.", "°C": [200, 300, 400], "forward": {"rev-vdW-DF2_zero_point_change_to_the_top_eV": 0.0, "rev-vdW-DF2_prefactor_over_the_top_at_300_°C_per_s": "1.4e+12", "log10_rate_constant_per_s": {"rev-vdW-DF2": [7.6, 8.4, 8.9], "r²SCAN+rVV10": [6.7, 7.7, 8.3], "optB88-vdW": [7.1, 8.0, 8.6], "RPBE": [7.8, 8.5, 9.1], "range": [1.1, 0.8, 0.8], "range_without_RPBE": [0.9, 0.7, 0.6]}}, "backward": {"rev-vdW-DF2_zero_point_change_to_the_top_eV": 0.0, "rev-vdW-DF2_prefactor_over_the_top_at_300_°C_per_s": "1.4e+12", "log10_rate_constant_per_s": {"rev-vdW-DF2": [6.4, 7.4, 8.1], "r²SCAN+rVV10": [5.7, 6.8, 7.6], "optB88-vdW": [8.5, 9.1, 9.6], "RPBE": [10.3, 10.6, 10.8], "range": [4.6, 3.8, 3.2], "range_without_RPBE": [2.8, 2.3, 2.0]}}}, "in_rev-vdW-DF2": {"apart": {"MoOI3*": "Mo to 4 Si; I to 1 Si (×2); O to 2 Si", "MoOI2*": "Mo to 4 Mo and 5 Si; I to 1 Si (×2); O to 2 Si", "I*": "I to 1 Si"}, "along_the_path": {"before": {"eV_against_the_top_on_the_structures_mesh": -0.21, "parting_Mo1–I3_Å": 2.82, "bonded": "Mo to 1 Mo and 4 Si; I to 2 Si; O to 2 Si"}, "top": {"eV_against_the_top_on_the_structures_mesh": 0.0, "parting_Mo1–I3_Å": 3.31, "bonded": "Mo to 1 Mo and 4 Si; I to 1 Si; I to 2 Si; O to 2 Si"}, "after": {"eV_against_the_top_on_the_structures_mesh": -0.15, "parting_Mo1–I3_Å": 4.29, "bonded": "Mo to 1 Mo and 4 Si; I to 1 Si (×2); O to 2 Si"}}, "at_the_top": {"bonds_to_the_slab_Å": {"Mo1–Si(l)": [2.43, 2.47, 2.51, 2.56], "Mo1–Mo(s)": [3.36], "I3–Si(l)": [2.82], "I4–Si(l)": [2.91, 2.99], "O5–Si(l)": [1.74, 1.74]}, "own_bonds_Å": {"Mo1–I2": 2.72, "Mo1–I3": 3.31, "Mo1–I4": 2.86, "Mo1–O5": 2.23}, "bader_charge_e": -1.84, "bader_charges_e": {"Mo1": 0.64, "I2": -0.39, "I3": -0.28, "I4": -0.24, "O5": -1.57}, "work_function_eV": {"the_layer_alone": 4.97, "with_it": 5.42}, "wavenumbers_cm-1": "32i 24 36 41 56 74 87 97 110 188 203 249 309 499 542", "structure_Å": "Mo1 0.00 0.00 3.39; I2 1.00 -0.94 5.74; I3 -2.95 0.77 4.70; I4 0.62 2.57 4.46; O5 -0.90 -2.04 3.24; Mo(s) 0.10 -0.04 0.04; Si(l) 1.56 1.21 1.97; Si(l) 1.70 -1.25 1.94; Si(l) -1.41 1.32 1.85; Si(l) -1.78 -1.13 2.03; Si(l) -3.99 1.02 2.09; Si(l) 0.33 3.74 1.81; Si(l) -0.60 -3.35 2.14"}}, "doubts": ["Some of these results are doubtful; see the notes after them."], "notes_on_the_results": {"doubts": ["In rev-vdW-DF2 2 of 5 starts of MoOI3* on the clean face didn't stay as they were. The lowest of those became MoOI2* + I*, 0.15 eV above the given state, which may be short-lived.", "MoOI2* moves distant atoms of the slab or the layer by up to 1.01 Å, so its energy may include a change of the face itself.", "In rev-vdW-DF2 3 of 5 starts of MoOI2* on the clean face didn't stay as they were. The lowest of those became MoOI* + I*, 0.50 eV below the given state, which may be short-lived."]}, "run_times": ["a search for a fragment's layers with the learned potential PET-MAD (89 atoms): 1,412 s on 16 vCPUs (AMD EPYC).", "anneals by molecular dynamics, and relaxations with a learned potential, and not DFT (80 atoms): 109 s on one shared H100.", "relaxations with a learned potential, and not DFT (80 atoms): 2 s on one shared H100.", "rev-vdW-DF2 relaxation of a slab in our DFT code, 5 runs (80 atoms): 53 to 270 s each on 16 vCPUs (AMD EPYC, Intel Xeon).", "rev-vdW-DF2 single point on a slab in our DFT code, with a search for lower electronic states, 4 runs (80 to 85 atoms): 26 to 808 s each on 16 vCPUs (AMD EPYC, Intel Xeon).", "a search for a fragment's poses with the learned potential PET-MAD (85 atoms): 669 s on 16 vCPUs (AMD EPYC).", "a search for a step's saddles with the learned potential PET-MAD (85 atoms): 706 s on 16 vCPUs (AMD EPYC).", "rev-vdW-DF2 search for a saddle and its ends in our DFT code, with the learned potential PET-MAD choosing the steps (85 atoms): 1,739 s on 16 vCPUs (Intel Xeon).", "r²SCAN+rVV10 single point on a slab in our DFT code, with a search for lower electronic states, 2 runs (80 to 85 atoms): 348 to 474 s each on 16 vCPUs (Intel Xeon).", "optB88-vdW single point on a slab in our DFT code, with a search for lower electronic states, 2 runs (80 to 85 atoms): 47 to 103 s each on 16 vCPUs (AMD EPYC).", "RPBE single point on a slab in our DFT code, with a search for lower electronic states, 2 runs (80 to 85 atoms): 56 to 78 s each on 16 vCPUs (AMD EPYC).", "rev-vdW-DF2 force constants of an adsorbate by finite differences in our DFT code (85 atoms): 674 s on 16 vCPUs (Intel Xeon)."]}